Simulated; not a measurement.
{"material": "amorphous SiO₂/largely crystalline HfO₂ with an oxide layer of 50% Al and 50% La", "family": "dipole layers between amorphous silica and largely crystalline hafnia", "design": {"dopant": "Al", "codopant": "La", "share": 50}, "added_cations_1e14_per_cm2": {"Al": 3.63, "La": 3.63}, "method": "Learned potentials made this structure. NEP89 quenched the two films, and PET-MAD relaxed them, and then, with every mass set to 25 u, melted the middle of the stack at 5000 K, held it at 3200 K for 4.5 ps, cooled it to 1400 K in 9 ps and then to 100 K, and relaxed it. r²SCAN at 500 eV (PAW, Γ point, dipole correction) then relaxed it for up to 12 steps, towards 0.12 eV/Å. Atoms tagged 0 stayed where the potentials put them, and those tagged 2 moved as one body. The undoped stacks' and crystalline oxides' values were calculated beforehand in the DFT code, with the same PAW files. A threshold shift is the vacuum step of a blank, which is the same stack with a layer of HfO₂, less this stack's.", "check_against_measurements": "This method missed its check: for six elements, differences between mean shifts were 0.32 V off, where 0.25 was allowed and predicting no change gives 0.44. That supports a large change's direction, and not its size. The other quantities are unchecked. Measured with Al alone, in other stacks: +40 mV for each 10¹⁴/cm² (Suarez-Segovia et al., IEEE Electron Device Letters), and +0.12 V for 0.56 nm of its oxide (Zheng et al., IEEE Transactions on Electron Devices, 2022).", "limits": "There is no silicon channel, gate metal or fixed charge, and the layer was put at the interface by hand. The potentials have no explicit long-range electrostatics. PET-MAD's energies favour large dipoles more than r²SCAN's do, so it probably exaggerates differences between layers. The slab's free faces can set its gap. The melt's height is fixed by an assumed volume for each oxide, which the added thickness mostly repeats.", "note": "This is one small glass. Its step scatters from glass to glass by 0.6 to 1.2 V, depending on the layer, so only the mean of many is a prediction. A state's shares are as the DFT code divides it among the atoms, and another division would give other shares.", "zero_of_the_shifts": "The blank only adds HfO₂ to HfO₂, which should shift nothing, yet its vacuum step lies 0.26 ± 0.05 V from that of the stack with no layer, for an unknown cause. So the zero of these shifts is unsure by about that much, and those from the blank were mostly more negative than the measured ones.", "threshold_shift_of_all_cells_V": {"mean": -0.405, "standard_error": 0.08, "cells": 128, "mean_from_the_stack_with_no_layer": -0.14}, "r2SCAN": {"vacuum_step_hafnia_less_silica_eV": -0.921, "slab_gap_eV": 4.234, "highest_filled_state_shares": {"O": 0.93, "Si": 0.01, "Hf": 0.05, "La": 0.02, "Al": 0.0}, "lowest_empty_state_shares": {"O": 0.39, "Si": 0.0, "Hf": 0.6, "La": 0.0, "Al": 0.0}, "threshold_shift_V": 0.005, "largest_force_left_eV_per_angstrom": 0.044, "dopants": {"Al": {"effective_coordination_number": 3.96, "oxygen_bond_angstrom": 1.757, "share_of_its_oxygens_on_Si": 0.44, "share_of_its_oxygens_on_Hf": 0.44}, "La": {"effective_coordination_number": 5.37, "oxygen_bond_angstrom": 2.415, "share_of_its_oxygens_on_Si": 0.24, "share_of_its_oxygens_on_Hf": 0.67}}, "Si_O_Si_bridges": 43, "oxygens_on_one_Si": 10, "O_O_bonds": 0}, "structure_from_the_learned_potentials": {"cell_angstrom": [10.5, 10.5, 30.0], "elements": "O O O O O O O O O O Si O O Si O Si O Si Si Si O O Si O Si Si O O O O O O O O O Si Si Si Si O O O O Si Si Si Si O O O O O O Si O Si Si Si O Si Si O O O Si O O O O O O O O O Hf O O Hf O O O O Hf Hf O Hf Hf O O O O O O O Hf Hf Hf O O O Hf O O O O Hf O O O O O Hf Hf O O O O Hf O O O Hf Hf O O Hf Hf O O O Hf O Hf O O Hf Hf O Hf O Hf O O O O O O O La O O O O O Al La O Al Al La La O Al O", "tags": "11111101011001100110110011000111111010000000110010101101010001010100000021221212222211112112111112211221111222121222221121212211222221111121221111111111111111111111", "positions_angstrom": [[0.348, 2.118, 11.652], [2.86, 4.859, 13.35], [9.474, 10.201, 11.194], [1.441, 0.335, 10.313], [10.031, 4.426, 11.184], [8.462, 2.14, 15.275], [4.453, 9.65, 7.212], [9.877, 0.425, 13.741], [8.537, 1.467, 6.763], [9.127, 6.796, 11.341], [2.753, 6.117, 12.272], [7.376, 3.233, 5.45], [0.946, 4.693, 7.452], [1.94, 3.791, 14.265], [5.159, 9.406, 13.148], [6.876, 3.673, 9.374], [5.668, 2.308, 6.975], [6.364, 10.437, 12.609], [1.626, 1.978, 10.652], [7.638, 4.477, 6.491], [7.523, 4.739, 10.404], [6.964, 2.124, 9.865], [7.037, 1.801, 6.235], [3.736, 7.984, 9.271], [9.532, 0.923, 15.265], [10.434, 10.291, 9.933], [4.227, 7.091, 6.864], [0.634, 2.072, 7.044], [2.06, 8.692, 7.345], [10.26, 8.505, 12.971], [5.882, 0.088, 11.051], [3.622, 5.896, 10.86], [7.716, 9.601, 12.898], [8.506, 3.005, 12.776], [9.646, 6.102, 13.859], [10.15, 5.696, 7.476], [10.177, 6.906, 12.615], [1.544, 3.213, 7.781], [5.978, 0.838, 9.622], [6.539, 0.26, 5.858], [0.088, 8.867, 9.178], [5.784, 6.479, 8.841], [7.687, 3.846, 7.989], [4.573, 2.698, 8.101], [5.121, 7.777, 12.794], [4.684, 6.893, 10.03], [0.469, 8.68, 7.596], [9.09, 5.178, 6.351], [5.549, 7.568, 11.237], [5.279, 3.87, 9.016], [6.262, 1.302, 13.408], [10.352, 9.984, 6.82], [2.965, 2.029, 11.503], [9.324, 9.785, 12.734], [9.738, 0.863, 8.95], [10.003, 3.311, 12.359], [5.798, 6.813, 7.233], [9.01, 5.441, 10.463], [4.536, 1.378, 9.057], [9.944, 0.983, 7.35], [3.575, 8.362, 7.682], [5.991, 6.927, 13.817], [6.461, 5.6, 6.404], [0.428, 3.726, 13.656], [6.073, 9.755, 7.075], [2.542, 2.266, 14.339], [9.519, 5.755, 8.969], [6.605, 8.215, 6.923], [3.15, 3.108, 7.44], [6.627, 10.364, 8.491], [1.504, 2.949, 9.369], [10.481, 7.232, 7.079], [4.671, 1.386, 22.732], [2.932, 0.012, 20.888], [1.169, 8.107, 24.122], [1.166, 9.361, 22.539], [7.626, 2.656, 19.222], [6.417, 5.522, 23.022], [1.568, 2.785, 18.527], [1.171, 6.635, 22.734], [6.417, 4.147, 24.492], [8.165, 9.363, 22.539], [9.918, 5.524, 23.022], [4.67, 2.855, 24.124], [4.434, 7.916, 18.688], [1.18, 3.903, 20.413], [8.284, 4.207, 20.351], [9.685, 8.093, 20.034], [8.168, 6.638, 22.732], [1.378, 5.276, 18.682], [2.851, 2.781, 20.694], [1.171, 4.109, 22.542], [6.398, 0.12, 20.824], [4.183, 6.917, 16.152], [2.944, 6.673, 19.262], [1.11, 9.248, 20.352], [2.949, 1.31, 19.165], [2.92, 1.708, 24.549], [2.918, 4.148, 24.5], [10.059, 5.362, 20.795], [5.399, 5.696, 15.248], [9.914, 1.709, 24.549], [2.92, 6.959, 24.55], [8.077, 10.332, 18.738], [6.424, 4.022, 14.585], [6.288, 6.736, 18.414], [1.865, 4.297, 15.807], [6.418, 9.399, 24.497], [8.169, 1.39, 22.723], [4.668, 6.637, 22.73], [2.948, 8.001, 20.76], [9.916, 0.273, 23.023], [4.563, 4.058, 20.411], [6.417, 6.956, 24.549], [9.918, 6.958, 24.548], [4.674, 9.362, 22.537], [4.665, 4.11, 22.541], [2.918, 0.273, 23.022], [2.896, 5.325, 20.858], [9.985, 2.876, 20.379], [1.167, 1.385, 22.739], [4.671, 9.108, 20.434], [4.67, 8.107, 24.122], [3.149, 1.068, 17.138], [2.919, 9.4, 24.491], [8.168, 2.857, 24.118], [6.296, 1.163, 18.922], [6.396, 4.829, 20.928], [8.168, 4.115, 22.536], [6.423, 1.706, 24.546], [8.167, 8.107, 24.123], [9.917, 4.15, 24.493], [6.421, 0.27, 23.021], [8.069, 5.814, 19.085], [9.891, 10.455, 20.927], [10.096, 6.538, 18.784], [8.17, 9.283, 20.477], [9.664, 6.74, 16.967], [1.168, 2.858, 24.126], [4.567, 10.422, 18.935], [2.919, 5.52, 23.026], [9.913, 9.4, 24.494], [8.95, 10.188, 16.127], [6.532, 8.033, 20.168], [6.709, 5.723, 16.675], [9.913, 3.87, 17.424], [2.743, 10.175, 14.925], [6.683, 8.336, 17.232], [2.92, 0.216, 12.818], [1.211, 6.53, 12.089], [0.426, 1.356, 16.006], [4.656, 5.418, 18.903], [3.522, 7.428, 12.926], [1.324, 7.815, 18.819], [2.172, 1.147, 15.726], [8.846, 5.034, 15.679], [1.238, 0.143, 18.963], [1.138, 4.047, 17.361], [7.579, 9.806, 17.081], [4.346, 9.32, 16.664], [9.871, 1.574, 18.467], [6.281, 0.508, 17.014], [7.288, 2.625, 13.992], [4.831, 2.508, 19.168]]}, "structure_after_r2SCAN": {"cell_angstrom": [10.5, 10.5, 30.0], "elements": "O O O O O O O O O O Si O O Si O Si O Si Si Si O O Si O Si Si O O O O O O O O O Si Si Si Si O O O O Si Si Si Si O O O O O O Si O Si Si Si O Si Si O O O Si O O O O O O O O O Hf O O Hf O O O O Hf Hf O Hf Hf O O O O O O O Hf Hf Hf O O O Hf O O O O Hf O O O O O Hf Hf O O O O Hf O O O Hf Hf O O Hf Hf O O O Hf O Hf O O Hf Hf O Hf O Hf O O O O O O O La O O O O O Al La O Al Al La La O Al O", "tags": "11111101011001100110110011000111111010000000110010101101010001010100000021221212222211112112111112211221111222121222221121212211222221111121221111111111111111111111", "positions_angstrom": [[0.273, 2.097, 11.572], [2.845, 4.808, 13.226], [9.48, 10.163, 11.176], [1.45, 0.335, 10.291], [10.015, 4.427, 11.177], [8.54, 2.129, 15.228], [4.453, 9.65, 7.212], [9.954, 0.443, 13.659], [8.537, 1.467, 6.763], [9.126, 6.808, 11.324], [2.762, 6.094, 12.201], [7.376, 3.233, 5.45], [0.946, 4.693, 7.452], [1.963, 3.749, 14.164], [5.234, 9.322, 13.16], [6.876, 3.673, 9.374], [5.668, 2.308, 6.975], [6.409, 10.377, 12.604], [1.591, 1.977, 10.643], [7.638, 4.477, 6.491], [7.512, 4.75, 10.398], [6.965, 2.121, 9.859], [7.037, 1.801, 6.235], [3.736, 7.984, 9.271], [9.626, 0.927, 15.188], [10.44, 10.29, 9.926], [4.227, 7.091, 6.864], [0.634, 2.072, 7.044], [2.06, 8.692, 7.345], [10.288, 8.476, 12.972], [5.88, 0.072, 11.056], [3.638, 5.871, 10.803], [7.769, 9.569, 12.9], [8.476, 3.003, 12.761], [9.742, 6.024, 13.781], [10.15, 5.696, 7.476], [10.217, 6.892, 12.565], [1.544, 3.213, 7.781], [5.978, 0.838, 9.622], [6.539, 0.26, 5.858], [0.088, 8.867, 9.178], [5.784, 6.479, 8.841], [7.687, 3.846, 7.989], [4.573, 2.698, 8.101], [5.152, 7.704, 12.778], [4.691, 6.887, 10.015], [0.469, 8.68, 7.596], [9.09, 5.178, 6.351], [5.565, 7.556, 11.214], [5.279, 3.87, 9.016], [6.282, 1.234, 13.41], [10.352, 9.984, 6.82], [2.93, 2.077, 11.48], [9.374, 9.763, 12.72], [9.738, 0.863, 8.95], [9.972, 3.288, 12.329], [5.798, 6.813, 7.233], [9.0, 5.448, 10.461], [4.536, 1.378, 9.057], [9.944, 0.983, 7.35], [3.575, 8.362, 7.682], [6.013, 6.809, 13.765], [6.461, 5.6, 6.404], [0.438, 3.642, 13.609], [6.073, 9.755, 7.075], [2.606, 2.248, 14.248], [9.519, 5.755, 8.969], [6.605, 8.215, 6.923], [3.15, 3.108, 7.44], [6.627, 10.364, 8.491], [1.504, 2.949, 9.369], [10.481, 7.232, 7.079], [4.811, 1.413, 22.564], [3.084, 0.046, 20.73], [1.309, 8.134, 23.954], [1.306, 9.388, 22.37], [7.769, 2.647, 19.088], [6.557, 5.55, 22.853], [1.685, 2.795, 18.397], [1.311, 6.663, 22.566], [6.557, 4.175, 24.324], [8.305, 9.39, 22.371], [10.058, 5.551, 22.853], [4.81, 2.883, 23.955], [4.575, 7.945, 18.564], [1.32, 3.93, 20.264], [8.42, 4.225, 20.181], [9.815, 8.11, 19.871], [8.308, 6.666, 22.563], [1.527, 5.3, 18.519], [2.991, 2.81, 20.547], [1.312, 4.137, 22.374], [6.533, 0.149, 20.658], [4.242, 6.899, 16.12], [3.071, 6.705, 19.094], [1.236, 9.252, 20.188], [3.093, 1.338, 19.02], [3.06, 1.735, 24.381], [3.058, 4.176, 24.332], [10.198, 5.388, 20.62], [5.4, 5.612, 15.224], [10.054, 1.736, 24.381], [3.06, 6.986, 24.381], [8.189, 10.329, 18.58], [6.377, 3.924, 14.583], [6.401, 6.751, 18.298], [1.933, 4.29, 15.692], [6.558, 9.426, 24.329], [8.309, 1.418, 22.555], [4.808, 6.665, 22.562], [3.064, 8.03, 20.599], [10.056, 0.3, 22.854], [4.694, 4.083, 20.248], [6.557, 6.984, 24.38], [10.058, 6.986, 24.379], [4.814, 9.389, 22.368], [4.806, 4.138, 22.372], [3.058, 0.3, 22.853], [3.029, 5.357, 20.694], [10.128, 2.901, 20.279], [1.307, 1.413, 22.57], [4.796, 9.139, 20.283], [4.81, 8.134, 23.953], [3.274, 1.08, 16.989], [3.059, 9.427, 24.322], [8.308, 2.884, 23.95], [6.424, 1.175, 18.754], [6.532, 4.847, 20.752], [8.308, 4.142, 22.368], [6.563, 1.733, 24.378], [8.308, 8.135, 23.954], [10.057, 4.178, 24.325], [6.561, 0.298, 22.853], [8.194, 5.842, 18.938], [10.02, 10.484, 20.743], [10.229, 6.545, 18.621], [8.299, 9.288, 20.321], [9.746, 6.762, 16.824], [1.308, 2.886, 23.958], [4.699, 10.446, 18.775], [3.059, 5.548, 22.858], [10.053, 9.428, 24.326], [9.07, 10.155, 15.998], [6.663, 8.052, 20.039], [6.772, 5.705, 16.574], [10.008, 3.943, 17.4], [2.797, 10.161, 14.801], [6.797, 8.325, 17.092], [3.057, 0.224, 12.713], [1.237, 6.548, 11.982], [0.516, 1.373, 15.927], [4.774, 5.433, 18.746], [3.551, 7.374, 12.892], [1.45, 7.835, 18.652], [2.249, 1.129, 15.617], [8.896, 5.014, 15.622], [1.397, 0.144, 18.814], [1.232, 4.057, 17.252], [7.693, 9.786, 16.937], [4.46, 9.333, 16.534], [9.998, 1.551, 18.414], [6.404, 0.493, 16.849], [7.292, 2.57, 13.996], [4.969, 2.528, 19.016]]}, "run_times": ["melt and quench of 2 cells with the learned potential PET-MAD, 64 runs (164 atoms): 2,289 to 4,539 s each on 4 vCPUs (AMD EPYC, Intel Xeon).", "r²SCAN relaxation, 128 runs (164 atoms): 127 to 995 s each on 16 vCPUs (AMD EPYC, Intel Xeon).", "HSE06 single point, 4 runs (164 atoms): 463 to 758 s each on 16 vCPUs (AMD EPYC)."]}